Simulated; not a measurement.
{"formula": "Rb3TlNp2S6", "space_group": "C2/m", "property": "refractive index and optical absorption", "method": {"name": "r²SCAN+rVV10 by independent particles, moved to HSE06's gap, without excitons, local fields, phonons or spin–orbit coupling", "program": "dft", "known_error": "We have no test on magnets, and in our tests on 54 other crystals with direct gaps over 1.2 eV, it missed the refractive index measured below the gap by 3% on average."}, "notes": ["In a magnet one shift for all transitions is crude, and those within an ion's own shell, which colour many such crystals, are missing. With Tl and Np, spin–orbit coupling could lower the edge by anything from almost nothing to about 1.2 eV, and no value from this spectrum is corrected for that. If p, d or f levels of Tl and Np form a band edge, spin–orbit coupling mixes them, which can brighten a weak or forbidden transition, though not one that parity forbids, and can shrink the spread between polarisations. r²SCAN+rVV10 misplaces the f levels of Np, so the transitions from or to them are unreliable.", "Spin–orbit coupling, which is left out, splits a partly filled f shell, and may change the gap and this spectrum markedly.", "The onsets share the error of HSE06's gap. We have no test on such magnets, and in our tests on four magnetic dioxides of actinides HSE06 missed the measured gap by 0.3 eV on average.", "The remaining notes are on the crystal's structure and ground state.", "A partly filled 5f shell has several states in r²SCAN, and a calculation can end in one that is up to 0.1 eV per atom above the lowest, with another gap and another ranking of the magnetic orders.", "The ground state's moments on neptunium are the spins alone, without the orbital moments that spin–orbit coupling brings. The real moments on neptunium, and their order, may be quite different, or they may vanish.", "r²SCAN puts the filled 5f levels of neptunium too high and the empty ones too low, so the real gap may be much wider than r²SCAN's.", "r²SCAN+rVV10 can choose the wrong magnetic order, or give one to a crystal that really has none."], "values": {"refractive_index_at_long_wavelengths": 2.34, "electronic_permittivity": 5.48, "refractive_index_at_589_nm": 2.58, "refractive_index_at_589_nm_by_polarisation": {"at 32° from c": 2.32, "at 11° from b": 2.57, "at 48° from a": 2.84}, "birefringence_at_long_wavelengths": 0.325, "birefringence_at_589_nm": 0.522, "abbe_number": null, "onset_of_direct_absorption_at_1_per_μm_eV": 1.77, "onset_above_band_gap_eV": 0.2, "onset_of_direct_absorption_at_10_per_μm_eV": 3.0, "direct_absorption_at_589_nm_per_μm": 3.9, "efficiency_of_an_ideal_solar_cell_0.5_μm_thick_by_direct_absorption_percent": 25.8}, "structure": {"cell": {"a": 19.109, "b": 4.147, "c": 9.101, "beta": 105.23}, "sites": [["Rb", "2a", 0, 0, 0], ["Rb", "4i", 0.3499, 0, 0.6607], ["Tl", "2c", 0, 0, 0.5], ["Np", "4i", 0.3294, 0, 0.1649], ["S", "4i", 0.1753, 0, 0.6425], ["S", "4i", 0.1798, 0, 0.0489], ["S", "4i", 0.4674, 0, 0.2375]], "relaxed_in": "r²SCAN+rVV10", "starting_structure": "a calculated one from the Alexandria database"}, "ground_state": {"method": "r²SCAN+rVV10", "program": "dft", "energy_above_hull_meV_per_atom": 21, "magnetic_order": "antiferromagnetic"}, "notes_on_the_results": {"notes": ["Every transition is moved up by 0.77 eV, which makes the least direct gap 1.57 eV, as in HSE06. That is also its band gap.", "The transition across r²SCAN+rVV10's least direct gap is forbidden or nearly so: its Kane energy 2|p|²/m is under 0.01 eV. No transition at that point up to 3.0 eV higher has a mean Kane energy of 1 eV.", "Some polarisation reaches 1 per μm at 1.68 eV, and at 2.15 eV all of them do, a spread of 0.47 eV. The first polarisation lies at 35° from b and the last at 34° from c, 84° apart.", "Up to 9 eV, the mean ε₂, smoothed by 0.1 eV, has peaks of 1.5 at 2.3 eV and 6.6 at 5.6 eV.", "Light of 589 nm lies above the direct gap, so the index there is the real part of a complex one, which we haven't tested and which can change fast with the wavelength. The mean index doesn't rise from 656 nm to 486, where it is 2.62 and 2.46, so it has no Abbe number.", "Sunlight (AM1.5G) offers 26.4 mA/cm² above the band gap of 1.57 eV, of which a film 500 nm thick on a mirror, with no reflection at its front, absorbs 22.1. With only the radiative loss of a perfect absorber with that gap, a film's efficiency would be 25.8%."]}, "run_times": {"this_property": ["HSE06 single point with band energies, with its SCF unconverged (24 atoms, 12 k-points, bands at 6 k-points, spin-polarised): 3.9 min on 32 vCPUs (Intel Xeon).", "HSE06 single point with band energies, 2 runs (24 atoms, 12 k-points, bands at 6 k-points, spin-polarised): 12 to 37 min each on 32 vCPUs (Intel Xeon).", "PBEsol+U single point, 2 runs (24 atoms, 6 k-points, spin-polarised): 35 s to 5.2 min each on 4 vCPUs (Intel Xeon).", "PBEsol+U search for the lowest filling of the orbitals (24 atoms, 6 k-points, spin-polarised, light settings): 12 min on 4 vCPUs (Intel Xeon).", "r²SCAN+rVV10 single point with independent-particle optics, with its SCF unconverged (24 atoms, 60 k-points, 171 empty bands, spin-polarised): 5.8 min on 16 vCPUs (Intel Xeon).", "r²SCAN+rVV10 single point with independent-particle optics (24 atoms, 60 k-points, 171 empty bands, k·p interpolation between the k-points, spin-polarised): 45 min on 32 vCPUs (Intel Xeon).", "r²SCAN+rVV10 single point with independent-particle optics (24 atoms, 60 k-points, 1 k-point for the optics, 86 empty bands, spin-polarised): 14 min on 16 vCPUs (Intel Xeon).", "Together these used 58 vCPU-hours."]}}